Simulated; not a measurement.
{"material": "amorphous SiO₂/largely crystalline HfO₂ with an oxide layer of 50% Al and 50% Po", "family": "dipole layers between amorphous silica and largely crystalline hafnia", "design": {"dopant": "Al", "codopant": "Po", "share": 50}, "added_cations_1e14_per_cm2": {"Al": 3.63, "Po": 3.63}, "method": "Learned potentials made this structure. NEP89 quenched the two films, and PET-MAD relaxed them, and then, with every mass set to 25 u, melted the middle of the stack at 5000 K, held it at 3200 K for 4.5 ps, cooled it to 1400 K in 9 ps and then to 100 K, and relaxed it. r²SCAN at 500 eV (PAW, Γ point, dipole correction) then relaxed it for up to 12 steps, towards 0.12 eV/Å. Atoms tagged 0 stayed where the potentials put them, and those tagged 2 moved as one body. The undoped stacks' and crystalline oxides' values were calculated beforehand in the DFT code, with the same PAW files. A threshold shift is the vacuum step of a blank, which is the same stack with a layer of HfO₂, less this stack's.", "check_against_measurements": "This method missed its check: for six elements, differences between mean shifts were 0.32 V off, where 0.25 was allowed and predicting no change gives 0.44. That supports a large change's direction, and not its size. The other quantities are unchecked. Measured with Al alone, in other stacks: +40 mV for each 10¹⁴/cm² (Suarez-Segovia et al., IEEE Electron Device Letters), and +0.12 V for 0.56 nm of its oxide (Zheng et al., IEEE Transactions on Electron Devices, 2022). No measured shift was compared for Po.", "limits": "There is no silicon channel, gate metal or fixed charge, and the layer was put at the interface by hand. The potentials have no explicit long-range electrostatics. PET-MAD's energies favour large dipoles more than r²SCAN's do, so it probably exaggerates differences between layers. The slab's free faces can set its gap. The melt's height is fixed by an assumed volume for each oxide, which the added thickness mostly repeats.", "note": "This is one small glass. Its step scatters from glass to glass by 0.6 to 1.2 V, depending on the layer, so only the mean of many is a prediction. A state's shares are as the DFT code divides it among the atoms, and another division would give other shares.", "zero_of_the_shifts": "The blank only adds HfO₂ to HfO₂, which should shift nothing, yet its vacuum step lies 0.26 ± 0.05 V from that of the stack with no layer, for an unknown cause. So the zero of these shifts is unsure by about that much, and those from the blank were mostly more negative than the measured ones.", "threshold_shift_of_all_cells_V": {"mean": -0.625, "standard_error": 0.078, "cells": 123, "mean_from_the_stack_with_no_layer": -0.358}, "r2SCAN": {"vacuum_step_hafnia_less_silica_eV": -0.765, "slab_gap_eV": 3.521, "highest_filled_state_shares": {"O": 0.95, "Si": 0.0, "Hf": 0.04, "Al": 0.0, "Po": 0.0}, "lowest_empty_state_shares": {"O": 0.5, "Si": 0.03, "Hf": 0.0, "Al": 0.01, "Po": 0.46}, "threshold_shift_V": -0.853, "largest_force_left_eV_per_angstrom": 0.11, "dopants": {"Al": {"effective_coordination_number": 4.09, "oxygen_bond_angstrom": 1.771, "share_of_its_oxygens_on_Si": 0.47, "share_of_its_oxygens_on_Hf": 0.53}, "Po": {"effective_coordination_number": 3.67, "oxygen_bond_angstrom": 2.087, "share_of_its_oxygens_on_Si": 0.42, "share_of_its_oxygens_on_Hf": 0.25}}, "Si_O_Si_bridges": 38, "oxygens_on_one_Si": 20, "O_O_bonds": 0}, "structure_from_the_learned_potentials": {"cell_angstrom": [10.5, 10.5, 29.0], "elements": "O O O O O O Si Si O Si Si O Si Si O O O Si O O O O O Si O Si O O O O O O Si O O Si Si Si O Si O O O O Si O O O Si O O Si Si Si O Si O O O Si O Si O O O Si O O O Si O O O Hf O Hf O O Hf O O O O O Hf Hf O O O O O O Hf O Hf O O O O Hf O O O O O O Hf Hf Hf Hf O O Hf O O O Hf Hf O O O Hf O O O Hf Hf Hf O Hf O O O Hf Hf O O Hf O O O O O Hf O O O O O Al O O Po O O Po O Po Al O O Al Po Al O O", "tags": "0100101101011100000011111000011001011101100101010000111000100011111111112112211222121222121121121111222111121211222221222121222221211211121121111111111111111111111111", "positions_angstrom": [[6.141, 8.973, 7.313], [9.176, 0.379, 11.176], [9.391, 1.949, 9.073], [10.166, 5.298, 6.267], [0.879, 7.787, 9.918], [6.963, 2.756, 8.426], [8.343, 3.205, 9.205], [3.258, 7.845, 17.826], [1.742, 6.793, 5.495], [4.355, 8.724, 10.499], [8.683, 5.002, 6.873], [7.952, 7.922, 11.213], [6.762, 3.882, 11.634], [7.768, 9.82, 17.034], [5.403, 3.307, 6.468], [3.148, 7.397, 7.672], [1.824, 9.548, 7.996], [3.17, 6.574, 6.267], [3.683, 3.306, 8.446], [4.172, 9.455, 9.063], [5.675, 9.181, 11.271], [6.148, 5.878, 17.889], [8.208, 6.286, 14.706], [3.0, 3.491, 9.894], [3.836, 4.764, 10.524], [0.199, 6.823, 6.018], [8.494, 9.266, 6.589], [4.538, 7.1, 5.539], [6.724, 8.22, 5.018], [3.299, 2.236, 10.837], [3.717, 3.131, 13.401], [7.877, 6.436, 6.652], [0.592, 8.653, 8.583], [1.486, 4.061, 10.03], [10.077, 9.801, 9.067], [9.049, 0.436, 9.549], [2.624, 10.085, 12.584], [6.77, 8.449, 12.212], [7.638, 0.006, 8.827], [6.851, 5.9, 13.893], [5.663, 5.569, 14.913], [3.407, 5.007, 6.519], [8.854, 4.558, 8.447], [10.033, 6.04, 11.356], [5.357, 8.448, 5.956], [7.227, 4.528, 13.052], [4.016, 9.436, 6.298], [3.326, 1.437, 15.532], [8.147, 7.855, 5.807], [7.968, 3.675, 6.188], [6.979, 1.038, 6.48], [7.304, 10.127, 7.301], [4.173, 2.174, 12.227], [5.051, 5.665, 9.926], [7.166, 9.532, 13.303], [4.506, 4.257, 7.435], [0.11, 7.644, 7.419], [5.345, 5.358, 8.348], [6.269, 7.091, 12.961], [3.329, 9.028, 7.747], [9.567, 7.525, 5.039], [6.842, 2.643, 6.816], [8.03, 3.34, 10.78], [3.568, 9.136, 16.962], [1.199, 0.238, 12.073], [1.509, 8.001, 14.482], [6.308, 5.181, 10.77], [6.346, 3.369, 16.683], [4.555, 7.152, 10.19], [10.194, 0.809, 12.429], [0.99, 2.918, 15.081], [0.841, 7.367, 13.11], [10.408, 3.608, 23.98], [3.235, 0.612, 17.212], [10.438, 7.743, 20.204], [10.406, 10.299, 22.455], [5.156, 9.18, 22.168], [7.067, 5.241, 20.328], [5.227, 6.104, 19.73], [5.156, 6.458, 21.968], [5.157, 3.929, 22.158], [6.904, 3.609, 23.978], [10.432, 2.435, 19.528], [8.656, 9.184, 22.162], [5.544, 9.409, 19.47], [6.906, 5.047, 22.448], [10.408, 6.415, 23.92], [10.404, 1.165, 23.932], [8.334, 2.356, 17.936], [1.655, 9.179, 22.163], [9.68, 0.032, 13.739], [3.08, 2.665, 20.315], [1.655, 7.706, 23.552], [1.592, 10.385, 18.358], [4.904, 2.129, 20.025], [8.657, 3.934, 22.166], [4.861, 1.016, 18.344], [3.069, 8.97, 11.462], [3.142, 4.268, 15.933], [9.389, 6.934, 16.169], [5.164, 1.208, 21.971], [8.656, 6.461, 21.965], [3.403, 8.855, 23.982], [6.983, 10.498, 20.325], [4.172, 7.874, 19.198], [7.044, 2.572, 20.073], [4.996, 4.887, 16.555], [1.656, 2.46, 23.557], [8.652, 6.605, 19.764], [5.155, 7.708, 23.555], [3.645, 0.004, 20.337], [0.277, 8.233, 15.541], [10.408, 5.045, 22.449], [3.407, 6.412, 23.924], [1.66, 6.456, 21.966], [10.404, 8.856, 23.979], [3.406, 10.293, 22.454], [0.076, 9.116, 18.781], [6.905, 6.415, 23.923], [6.906, 8.857, 23.981], [8.657, 1.213, 21.971], [1.693, 1.34, 19.868], [1.658, 3.927, 22.162], [9.191, 7.726, 18.034], [3.407, 3.606, 23.979], [3.407, 5.045, 22.449], [8.655, 7.711, 23.55], [5.158, 2.461, 23.553], [3.409, 1.164, 23.923], [8.594, 1.284, 19.75], [1.652, 1.206, 21.974], [6.694, 7.73, 19.911], [8.286, 8.827, 15.847], [6.906, 10.299, 22.456], [7.157, 3.999, 18.586], [10.354, 0.006, 20.313], [8.771, 5.199, 18.198], [8.656, 2.461, 23.557], [2.452, 6.9, 15.128], [10.307, 5.242, 20.356], [6.91, 1.166, 23.931], [8.858, 2.886, 15.243], [1.496, 4.473, 13.015], [1.455, 6.214, 19.857], [10.156, 2.397, 12.548], [1.696, 7.715, 18.354], [1.993, 2.255, 17.902], [7.528, 0.567, 15.899], [5.102, 3.976, 19.044], [2.071, 5.653, 16.321], [0.27, 5.459, 15.928], [6.409, 9.392, 17.709], [9.991, 8.084, 11.554], [5.703, 2.658, 11.823], [3.863, 0.628, 12.68], [0.275, 3.399, 17.59], [3.324, 5.557, 20.344], [1.607, 5.658, 11.451], [7.675, 2.293, 16.279], [2.312, 9.346, 14.002], [3.56, 6.339, 17.296], [2.763, 2.93, 14.826], [10.094, 3.909, 13.954], [8.232, 10.031, 14.506], [1.459, 5.022, 18.109], [8.893, 10.315, 18.139]]}, "structure_after_r2SCAN": {"cell_angstrom": [10.5, 10.5, 29.0], "elements": "O O O O O O Si Si O Si Si O Si Si O O O Si O O O O O Si O Si O O O O O O Si O O Si Si Si O Si O O O O Si O O O Si O O Si Si Si O Si O O O Si O Si O O O Si O O O Si O O O Hf O Hf O O Hf O O O O O Hf Hf O O O O O O Hf O Hf O O O O Hf O O O O O O Hf Hf Hf Hf O O Hf O O O Hf Hf O O O Hf O O O Hf Hf Hf O Hf O O O Hf Hf O O Hf O O O O O Hf O O O O O Al O O Po O O Po O Po Al O O Al Po Al O O", "tags": "0100101101011100000011111000011001011101100101010000111000100011111111112112211222121222121121121111222111121211222221222121222221211211121121111111111111111111111111", "positions_angstrom": [[6.141, 8.973, 7.313], [9.201, 0.378, 11.176], [9.391, 1.949, 9.073], [10.166, 5.298, 6.267], [0.886, 7.797, 9.911], [6.963, 2.756, 8.426], [8.346, 3.203, 9.202], [3.46, 7.914, 17.821], [1.742, 6.793, 5.495], [4.385, 8.727, 10.503], [8.683, 5.002, 6.873], [8.008, 7.988, 11.225], [6.799, 3.889, 11.644], [7.941, 9.845, 17.082], [5.403, 3.307, 6.468], [3.148, 7.397, 7.672], [1.824, 9.548, 7.996], [3.17, 6.574, 6.267], [3.683, 3.306, 8.446], [4.172, 9.455, 9.063], [5.698, 9.157, 11.307], [6.334, 5.936, 17.892], [8.345, 6.263, 14.715], [3.006, 3.504, 9.891], [3.841, 4.78, 10.519], [0.199, 6.823, 6.018], [8.494, 9.266, 6.589], [4.538, 7.1, 5.539], [6.724, 8.22, 5.018], [3.317, 2.256, 10.836], [3.778, 3.151, 13.386], [7.877, 6.436, 6.652], [0.592, 8.653, 8.583], [1.495, 4.084, 9.993], [10.077, 9.801, 9.067], [9.052, 0.434, 9.554], [2.65, 10.088, 12.576], [6.818, 8.443, 12.243], [7.638, 0.006, 8.827], [6.963, 5.883, 13.933], [5.797, 5.55, 14.976], [3.407, 5.007, 6.519], [8.854, 4.558, 8.447], [10.052, 6.043, 11.347], [5.357, 8.448, 5.956], [7.292, 4.519, 13.056], [4.016, 9.436, 6.298], [3.546, 1.481, 15.552], [8.147, 7.855, 5.807], [7.968, 3.675, 6.188], [6.979, 1.038, 6.48], [7.304, 10.127, 7.301], [4.209, 2.184, 12.215], [5.07, 5.667, 9.929], [7.213, 9.505, 13.359], [4.506, 4.257, 7.435], [0.11, 7.644, 7.419], [5.345, 5.358, 8.348], [6.374, 7.062, 12.984], [3.329, 9.028, 7.747], [9.567, 7.525, 5.039], [6.842, 2.643, 6.816], [8.058, 3.35, 10.778], [3.73, 9.211, 16.953], [1.226, 0.225, 12.048], [1.569, 7.995, 14.474], [6.321, 5.181, 10.778], [6.523, 3.394, 16.724], [4.573, 7.154, 10.186], [10.226, 0.795, 12.428], [1.149, 2.904, 15.07], [0.869, 7.406, 13.096], [10.631, 3.69, 24.001], [3.44, 0.686, 17.247], [10.647, 7.832, 20.246], [10.629, 10.38, 22.475], [5.38, 9.262, 22.188], [7.305, 5.309, 20.327], [5.453, 6.181, 19.761], [5.379, 6.54, 21.989], [5.38, 4.01, 22.179], [7.128, 3.691, 23.998], [10.626, 2.54, 19.557], [8.879, 9.265, 22.183], [5.726, 9.488, 19.539], [7.129, 5.129, 22.469], [10.632, 6.496, 23.941], [10.627, 1.247, 23.952], [8.558, 2.42, 17.95], [1.879, 9.26, 22.184], [9.737, -0.037, 13.717], [3.301, 2.718, 20.324], [1.879, 7.788, 23.572], [1.802, 10.463, 18.405], [5.127, 2.206, 20.05], [8.88, 4.015, 22.186], [5.059, 1.1, 18.374], [3.092, 8.964, 11.461], [3.282, 4.297, 15.956], [9.493, 6.881, 16.252], [5.387, 1.289, 21.991], [8.88, 6.542, 21.986], [3.626, 8.936, 24.003], [7.193, 10.583, 20.343], [4.414, 7.92, 19.159], [7.268, 2.66, 20.092], [5.143, 4.892, 16.641], [1.88, 2.541, 23.577], [8.868, 6.694, 19.803], [5.379, 7.789, 23.575], [3.895, 0.038, 20.357], [0.38, 8.182, 15.584], [10.632, 5.127, 22.469], [3.63, 6.493, 23.944], [1.884, 6.537, 21.986], [10.628, 8.937, 24.0], [3.629, 10.374, 22.474], [0.288, 9.186, 18.812], [7.129, 6.497, 23.944], [7.13, 8.938, 24.001], [8.881, 1.295, 21.992], [1.874, 1.437, 19.886], [1.881, 4.008, 22.182], [9.399, 7.794, 18.079], [3.631, 3.688, 24.0], [3.63, 5.126, 22.47], [8.879, 7.792, 23.571], [5.381, 2.543, 23.574], [3.632, 1.246, 23.944], [8.799, 1.348, 19.777], [1.876, 1.288, 21.994], [6.91, 7.8, 19.951], [8.401, 8.81, 15.9], [7.13, 10.38, 22.476], [7.377, 4.072, 18.592], [10.559, 0.091, 20.331], [8.977, 5.295, 18.145], [8.88, 2.542, 23.578], [2.558, 6.897, 15.046], [10.522, 5.325, 20.358], [7.134, 1.248, 23.952], [8.991, 2.984, 15.29], [1.583, 4.494, 12.916], [1.674, 6.293, 19.878], [10.183, 2.378, 12.599], [1.915, 7.798, 18.396], [2.187, 2.328, 17.912], [7.716, 0.587, 15.932], [5.31, 4.053, 19.043], [2.233, 5.708, 16.304], [0.42, 5.447, 15.945], [6.575, 9.469, 17.763], [10.033, 8.072, 11.557], [5.744, 2.655, 11.803], [3.885, 0.637, 12.656], [0.479, 3.484, 17.639], [3.546, 5.642, 20.356], [1.615, 5.669, 11.383], [7.848, 2.316, 16.318], [2.339, 9.367, 13.998], [3.718, 6.422, 17.238], [2.92, 2.945, 14.866], [10.254, 3.895, 13.989], [8.307, 9.997, 14.546], [1.644, 5.106, 18.126], [9.081, 10.361, 18.158]]}, "run_times": ["melt and quench of 2 cells with the learned potential PET-MAD, 64 runs (166 atoms): 2,505 to 5,119 s each on 4 vCPUs (AMD EPYC, Intel Xeon).", "r²SCAN relaxation, 127 runs (166 atoms): 404 to 3,787 s each on 16 vCPUs (AMD EPYC, Intel Xeon).", "HSE06 single point, 4 runs (166 atoms): 652 to 1,815 s each on 16 vCPUs (AMD EPYC, Intel Xeon)."]}